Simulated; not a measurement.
{"formula": "Y3MgRu2", "space_group": "P4/mmm", "property": "optical response and colour of a metal", "method": {"name": "r²SCAN", "program": "dft", "known_error": "In our tests on 21 metals, its reflectance near 633 nm missed the measured one by 4 percentage points in the median, but by 19 to 28 in copper, TiN and AuAl₂, and in an earlier test by 38 in VN."}, "notes": ["The spectrum is that of independent particles, without local fields or spin–orbit coupling. The free electrons' damping isn't calculated, but taken as 0.1 eV. The transitions between bands are smeared by 0.1 eV, and their lifetimes, which would smooth peaks and dips, are left out.", "A reflectance is a flat surface's at normal incidence, and the colour is that of its mirror reflection in daylight. They and ε are means over polarisations. The film is free-standing and has that mean ε, and the sunlight is AM1.5G. The sphere is far smaller than the wavelength, and a value for a range is a mean over photon energy.", "The lowest plasmon is taken as the first energy at which ε₁ rises through zero with an ε₂ under 2, or under 5 if that zero is sharp. The strongest peak of energy loss can lie far higher. Over 8 eV ε₁ often grazes zero, so the plasmon can be many eV wide, and another zero could have counted. Its energy hasn't been tested against measurement."], "values": {"unscreened_plasma_energy_of_free_electrons_eV": 4.43, "polarisation_of_plasmon_and_onset": "none, as they are those of the mean ε", "lowest_plasmon_eV": 11.49, "interband_onset_eV": null, "reflectance_percent": {"450 nm": 44, "550 nm": 49, "633 nm": 53, "650 nm": 53}, "permittivity_at_633_nm": {"ε1": -1.6, "ε2": 15}, "interband_ε2": {"0.5 eV": 75, "0.75 eV": 30, "1 eV": 26, "1.25 eV": 20, "1.5 eV": 17, "2 eV": 15, "3 eV": 11, "5 eV": 7.2}, "plasmonic_quality_−ε1/ε2_at_633_nm": 0.11, "colour_CIELAB": {"L*": 76, "a*": 2, "b*": 5, "C*": 5}, "sunlight_absorbed_by_an_opaque_piece_percent": 42, "daylight_through_a_10_nm_film_percent": 32, "width_of_hyperbolic_range_eV": 0.0, "absorption_of_a_small_sphere_in_water_um2_per_um3": {"400 to 700 nm": 20, "700 to 1350 nm": 6.9}, "mean_interband_ε2_from_800_to_2500_nm": 28}, "structure": {"cell": {"a": 3.426, "c": 11.543}, "sites": [["Y", "1a", 0, 0, 0], ["Y", "2g", 0, 0, 0.2882], ["Mg", "1d", 0.5, 0.5, 0.5], ["Ru", "2h", 0.5, 0.5, 0.1527]], "relaxed_in": "r²SCAN", "starting_structure": "a calculated one, made by putting other elements into a structure from the Materials Project or the Crystallography Open Database and relaxing it with the learned potential PET-OMat"}, "ground_state": {"method": "r²SCAN", "program": "dft", "energy_above_hull_meV_per_atom": 0, "magnetic_order": "none"}, "notes_on_the_results": {"notes": ["The mean ε₁ first rises through zero at 2.78 eV, but with an ε₂ of 11 that is too damped to count as a plasmon. The lowest zero that is sharp, or has little loss, is the plasmon at 11.49 eV.", "Up to 8 eV, the mean ε₂ of the transitions between bands has a local peak of 14 at 4.2 eV. It is already over 1 at 0.3 eV, the lowest energy that is looked at, so no onset is given. A clear window, in which it stays under 1 just above the plasmon, is looked for only where the plasmon lies under 5 eV.", "At 633 nm, depending on the polarisation, it reflects 52% across c and 54% along c, a contrast of 2 points.", "The absorption of a small sphere of it in water has no strong, clear peak between 0.5 and 5 eV, but rises to 75 μm² per μm³ by 5 eV. The sphere's plasmon needs ε₁ near −3.5 and a small ε₂.", "From 2.33 eV to 2.77 eV, ε₁ is negative for one polarisation and positive for another, and that is the widest of several such stretches. But to count as hyperbolic it has to be larger in size than ε₂ in both, and no such range is 0.05 eV wide. Within that stretch it comes nearest at 2.44 eV, where ε is −1.5 + 14i across c and 1.9 + 9.9i along c."]}, "run_times": {"this_property": ["r²SCAN single point with independent-particle optics (6 atoms, 486 k-points, 102 bands, k·p interpolation between the k-points): 52 s on 4 vCPUs (AMD EPYC)."]}}